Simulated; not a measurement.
{"formula": "Sb(SO4)F3", "space_group": "P2_12_12_1", "property": "band gap", "method": {"name": "HSE06, without phonons or spin–orbit coupling, but for the values that name the coupling", "program": "dft", "known_error": "In our tests on crystals other than halides to which it gave 4 to 6 eV, HSE06 missed 14 measured band gaps by 0.4 eV on average, nearly always too narrow, and 28 edges of absorption by as much, either way."}, "notes": ["The change that spin–orbit coupling makes to the gap is from HSE06 made self-consistent with it."], "caution": "The crystal's structure or ground state is in some doubt; see the notes after the results.", "values": {"band_gap_eV": 5.03, "gap_type": "direct", "valence_top_at": "Γ", "conduction_bottom_at": "Γ", "least_direct_gap_eV": 5.03, "band_gap_with_spin_orbit_eV": 5.03, "least_direct_gap_with_spin_orbit_eV": 5.03}, "structure": {"cell": {"a": 5.706, "b": 8.361, "c": 10.012}, "sites": [["Sb", "4a", 0.2206, -0.0131, 0.5708], ["S", "4a", 0.0438, 0.8034, 0.8311], ["O", "4a", 0.1804, 0.2086, 0.6534], ["O", "4a", 0.0385, 0.923, 0.9445], ["O", "4a", 0.0085, 0.401, 0.7924], ["O", "4a", 0.2498, 0.2895, 0.3249], ["F", "4a", 0.0358, 1.04, 0.1906], ["F", "4a", 0.2401, 0.2141, -0.0061], ["F", "4a", 0.0309, 0.535, 1.0399]], "relaxed_in": "r²SCAN+rVV10", "starting_structure": "a calculated one from the Materials Project"}, "ground_state": {"method": "r²SCAN+rVV10", "program": "dft", "energy_above_hull_meV_per_atom": 0, "band_gap_eV": 3.85, "band_gap_with_spin_orbit_eV": 3.85, "magnetic_order": "none"}, "notes_on_the_results": {"notes": ["The remaining notes are on the crystal's structure and ground state.", "The crystal's relaxation moved far from the starting structure.", "The crystal's strongest bonds, judged by their lengths, formed chains before its relaxation, and now form a three-dimensional network."]}, "run_times": {"this_property": ["HSE06 single point with band energies (36 atoms, 18 k-points, bands at 6 k-points): 43 s on 16 vCPUs (AMD EPYC).", "HSE06 single point (36 atoms, 12 k-points): 31 s on 16 vCPUs (AMD EPYC).", "HSE06+SOC single point (36 atoms, 12 k-points): 76 s on 32 vCPUs (AMD EPYC).", "Together these used 60 vCPU-minutes."]}}